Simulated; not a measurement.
{"formula": "Na3SrB5O10", "space_group": "P-1", "property": "refractive index and optical absorption", "method": {"name": "r²SCAN by independent particles, moved to HSE06's gap, without excitons, local fields, phonons or spin–orbit coupling", "program": "dft", "known_error": "In our tests on 54 crystals with direct gaps over 1.2 eV, it missed the refractive index measured below the gap by 3% on average, while Abbe numbers were about a quarter too high, and absorption near the edge was often only half the measured."}, "notes": ["The onsets share the error of HSE06's gap. In our tests on 19 crystals other than halides to which it gave over 6 eV, HSE06 missed the measured gap, mostly an edge of absorption, by 0.65 eV on average, and was usually too narrow.", "The remaining notes are on the crystal's structure and ground state.", "The gap in r²SCAN is typically 20 to 30% too narrow, by our tests."], "values": {"refractive_index_at_long_wavelengths": 1.55, "electronic_permittivity": 2.4, "refractive_index_at_589_nm": 1.56, "refractive_index_at_589_nm_by_polarisation": {"at 44° from b": 1.54, "nearly perpendicular to the bc plane": 1.56, "at 36° from c": 1.59}, "birefringence_at_long_wavelengths": 0.043, "birefringence_at_589_nm": 0.045, "abbe_number": 72, "onset_of_direct_absorption_at_1_per_μm_eV": 6.74, "onset_above_band_gap_eV": 0.32, "onset_of_direct_absorption_at_10_per_μm_eV": 8.4, "direct_absorption_at_589_nm_per_μm": 0, "efficiency_of_an_ideal_solar_cell_0.5_μm_thick_by_direct_absorption_percent": 0.0}, "structure": {"cell": {"a": 7.265, "b": 7.565, "c": 9.702, "alpha": 80.89, "beta": 70.58, "gamma": 61.78}, "sites": [["Na", "2i", 0.1526, 0.4959, 0.3359], ["Na", "2i", 0.2058, 0.2822, 0.9479], ["Na", "2i", 0.2777, 0.0161, 0.6147], ["Sr", "2i", 0.213, 0.9475, 0.2751], ["B", "2i", 0.139, 0.6763, 0.5802], ["B", "2i", 0.1603, 0.7496, 0.046], ["B", "2i", 0.3032, 0.6261, 0.7865], ["B", "2i", 0.3874, 0.335, 0.636], ["B", "2i", 0.4919, 0.7713, 0.8774], ["O", "2i", 0.0127, 0.7944, 0.4981], ["O", "2i", 0.0212, 0.7781, 0.1799], ["O", "2i", 0.1579, 0.6512, 0.9376], ["O", "2i", 0.1708, 0.7504, 0.6876], ["O", "2i", 0.2341, 0.4675, 0.564], ["O", "2i", 0.3205, 0.8195, 0.0108], ["O", "2i", 0.3348, 0.1995, 0.1427], ["O", "2i", 0.4091, 0.4122, 0.7479], ["O", "2i", 0.4706, 0.6883, 0.7697], ["O", "2i", 0.4945, 0.8573, 0.3959]], "relaxed_in": "r²SCAN", "starting_structure": "a measured one from the Crystallography Open Database"}, "ground_state": {"method": "r²SCAN", "program": "dft", "energy_above_hull_meV_per_atom": 0, "magnetic_order": "none"}, "notes_on_the_results": {"notes": ["Every transition is moved up by 1.16 eV, which makes the least direct gap 6.53 eV, as in HSE06. The band gap in HSE06 is 6.42 eV, and without phonons nothing is absorbed between the two.", "The transition across r²SCAN's least direct gap, at Γ, is weak: its Kane energy 2|p|²/m is 0.20 eV, as a mean over polarisations. The first transition at that point whose mean Kane energy is 1 eV or more lies 2.60 eV higher.", "Some polarisation reaches 1 per μm at 6.66 eV, and at 7.13 eV all of them do, a spread of 0.47 eV. The first polarisation lies at 50° from a and the last at 58° from a, 86° apart.", "Up to 14 eV, the mean ε₂, smoothed, has peaks of 2.5 at 9.4 eV and 2.4 at 11.2 eV."]}, "run_times": {"this_property": ["HSE06 single point with band energies (38 atoms, 12 k-points, bands at 6 k-points): 37 s on 16 vCPUs (AMD EPYC).", "r²SCAN single point with independent-particle optics, 2 runs (38 atoms, 48 k-points): 23 s (1 k-point for the optics, 76 empty bands) and 7.7 min (111 empty bands) on 16 vCPUs (AMD EPYC).", "Together these used 2.3 vCPU-hours."]}}